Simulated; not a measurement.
{"formula": "CuTiPSe5", "space_group": "P-1", "property": "point defect", "of": {"defect": "Nb on Ti's site", "site": ["Ti", "2i", 0.2256, 0.4997, 0.4998]}, "method": {"name": "r²SCAN+rVV10 supercell at one k-point, searched from several starting structures in PBEsol, corrected for its size, and set against HSE06's band edges", "program": "VASP 6.6.1, with our DFT code for the band edges and the permittivity, our DFT code for the search for higher spins, and pydefect 0.10.1 for the correction"}, "notes": ["Charges from +1 to −1 were calculated, in a supercell of 96 atoms whose images lie 11.4 Å apart. There, at one mean-value k-point, away from Γ, VASP relaxed eleven defect structures with PBEsol, and then, with r²SCAN+rVV10, the best at each charge that the defect held. A relaxation stops, often at its first step in the second functional, once it is predicted to gain under 4 meV more in the first or 8 meV in the second, and that gain is counted. One that runs out of steps may have up to 50 meV left. The size correction (after Kumagai and Oba) uses a static permittivity of 6.7 to 19.0 by axis, from our DFT code's perturbation theory with r²SCAN. That functional gives this crystal a direct gap of only 0.40 eV, so the permittivity is a rough one, from a coarse k-mesh that avoids the points of high symmetry. Of two sites it is on the one that is lowest at a charge of +1, by 0.02 eV in PBEsol. Its other charges were started only there, and on another site its levels may differ.", "The remaining notes are on the crystal's structure and ground state.", "r²SCAN+rVV10 puts Cu's and Ag's filled d levels too high, so such a compound's gap is typically 0.6 to 1.1 eV too narrow, and can close."], "caution": "Some of these results are doubtful; see the notes after them.", "values": {"host_band_gap_eV": 0.93, "stable_charges": null, "transition_levels": [{"charges": "+1/0", "above_valence_band_eV": 0.14, "below_conduction_band_eV": 0.79}], "formation_energy_with_fermi_level_at_valence_band_top_eV": {"+1": 0.05, "0": 0.19}, "formation_energy_with_fermi_level_in_mid_gap_eV": 0.19, "growth_for_these_energies": {"favours_the_defect": "most", "chemical_potentials_from_elements_at_0_K_eV": {"Nb": -3.1, "Ti": -4.0}, "in_equilibrium_with": ["solid TiP₂Se₆ (structure by analogy)", "solid NbSe₃ from the Materials Project", "solid Cu₃NbSe₄ from the Materials Project", "solid Nb₂PSe₁₀ (structure by analogy)"]}, "unpaired_electrons": {"+1": null, "0": 1}}, "structure": {"cell": {"a": 7.29, "b": 7.202, "c": 15.276, "alpha": 78.32, "beta": 89.96, "gamma": 76.75}, "sites": [["Cu", "2i", 0.0355, 0.3471, 0.3714], ["Cu", "2i", 0.447, 0.732, 0.8628], ["Ti", "2i", 0.2256, 0.4997, 0.4998], ["Ti", "2i", 0.2727, 0.5028, 0.9999], ["P", "2i", 0.0649, 0.2148, 0.1554], ["P", "2i", 0.4636, 0.6578, 0.6478], ["Se", "2i", 0.0088, 0.4596, 0.8848], ["Se", "2i", 0.0616, 0.2289, 0.529], ["Se", "2i", 0.0925, 0.0806, 0.2943], ["Se", "2i", 0.1534, 0.8667, 0.9257], ["Se", "2i", 0.2516, 0.5549, 0.3283], ["Se", "2i", 0.275, 0.4438, 0.6717], ["Se", "2i", 0.3191, 0.1395, 0.0716], ["Se", "2i", 0.4122, 0.8996, 0.7113], ["Se", "2i", 0.4393, 0.7597, 0.4997], ["Se", "2i", 0.4754, 0.612, 0.1003]], "relaxed_in": "r²SCAN+rVV10", "starting_structure": "a guess, made by putting other elements into another crystal's structure, and relaxing or resizing it with learned potentials"}, "ground_state": {"method": "r²SCAN+rVV10", "program": "our DFT code", "energy_above_hull_meV_per_atom": 0, "magnetic_order": "none"}, "notes_on_the_results": {"notes": ["Aligned by the mean electrostatic potential, HSE06's valence-band top lies 0.24 eV below r²SCAN+rVV10's, and its conduction-band bottom 0.32 eV above r²SCAN+rVV10's, whose gap is 0.37 eV with the supercell's settings. Unless it is said below, a deep level stays put while those edges move, so its depth changes by that edge's shift.", "It isn't known whether the defect can turn negative.", "At a charge of +1, it has 6 Se at 2.50 to 2.76 Å and 2 Cu at 2.88 Å, where Ti had 6 Se at 2.48 to 2.71 Å and 2 Cu at 2.93 Å. At a charge of 0, with one unpaired electron and 85% of the atoms' spin on one Ti and one Nb, it has 6 Se at 2.51 to 2.83 Å and 2 Cu at 2.86 Å, where Ti had 6 Se at 2.48 to 2.71 Å and 2 Cu at 2.93 Å.", "Where a closed shell's last filled and first empty orbitals lay close in energy and were at least partly localised, our DFT code relaxed it in r²SCAN+rVV10 both without spin and as a triplet. For the charge of +1, where they lay 0.29 eV apart, the triplet puts a hole into the valence band, and so isn't counted as a state of the defect; its total energy is 0.12 eV higher than the closed shell's. With the true, wider gap the defect might hold such a triplet, so the spin at +1 is unsure in r²SCAN+rVV10. For the charge of −1, where they lay 0.04 eV apart, the triplet was then relaxed in VASP too, and there it puts an electron into the conduction band, and so isn't counted as a state of the defect; its total energy is 0.24 eV lower than the closed shell's. With the true, wider gap the defect might hold such a triplet, so the spin at −1 is unsure in r²SCAN+rVV10. No state with opposed spins and no net moment was sought.", "For the charge of −1 the higher spin is passed over only for how its spread carriers are counted. With the true, wider gap the defect might hold them otherwise than in r²SCAN+rVV10, and that spin might then be the lower. So the energy at a charge of −1 turns on that, and isn't settled. That leaves the list of stable charges unsettled.", "Where Nb has a partly filled d or f shell, its levels are less sure, since r²SCAN misplaces such a shell. Not every starting structure settled in the search for a distortion that traps an electron at a charge of +1, so a lower state at a charge of 0 may have been missed.", "These numbers aren't settled, and are only for information. The charges that came out stable are +1 and 0. With the Fermi level at the valence-band top, the formation energy came out at 1.18 eV at a charge of −1.", "The level (+1/0) lies inside r²SCAN's own valence band, and would leave the gap if it moved with that edge to HSE06's. Only the nearest neighbours are listed, so longer bonds may be left out."], "on_the_method": {"known_error": "Twenty donors' levels were 0.15 eV from measured ones on average, but the seven deeper than 0.1 eV were 0.4 off and the worst 1.4; formation energies were 0.5 eV off for Schottky and Frenkel pairs, nearly all in halides, and a like calculation of neutral oxygen vacancies was 0.8 eV off."}}, "run_times": {"this_property": ["Our DFT code, r²SCAN single point, 2 runs (32 atoms): 12 s (16 k-points) and 31 s (60 k-points) on 16 vCPUs (AMD EPYC).", "Our DFT code, r²SCAN single point with band energies, 3 runs (32 atoms): from 21 s (24 k-points, bands at 4 k-points) to 87 s (36 k-points, bands at 134 k-points) on 16 vCPUs, summing to 2.4 min.", "Our DFT code, HSE06 single point with band energies (32 atoms, 12 k-points, bands at 2 k-points): 5.8 min on 32 vCPUs (Intel Xeon).", "Our DFT code, HSE06 single point (32 atoms, 12 k-points): 4.2 min on 32 vCPUs (Intel Xeon).", "Our DFT code, r²SCAN DFPT permittivity and Born charges with their ground state (32 atoms, 12 k-points): 32 min on 16 vCPUs (AMD EPYC).", "Our DFT code, r²SCAN DFPT Γ-point phonons with their ground state (32 atoms, 12 k-points): 2.6 min on 16 vCPUs (AMD EPYC).", "pydefect, finite-size charge corrections, 14 runs: 2 to 3 s each on 4 vCPUs, summing to 30 s.", "Our DFT code, r²SCAN+rVV10 relaxation of a supercell's atoms, to compare its spins, 2 runs (96 atoms, 1 k-point, 2 steps): 4.9 to 5.6 min each on 4 vCPUs (Intel Xeon).", "Our DFT code, r²SCAN+rVV10 relaxation of a supercell's atoms, to compare its spins, 2 runs (96 atoms, 1 k-point, spin-polarised): 4.9 min (4 steps) and 13 min (6 steps) on 16 vCPUs (Intel Xeon).", "Its runs, timed or not, include those on the perfect crystal, and any on an element, but not those behind its hull of competing phases."]}}